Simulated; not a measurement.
{"step": "SiBr3* → SiBr2* + Br*", "face": "C54-TiSi₂(131)", "about": "Part of a network of reactions for the thermal atomic layer deposition of TiSi2 on itself. The slab was cut from the crystal at rev-vdW-DF2's lattice (a = 4.805, b = 8.267, c = 8.541 Å), and is 7.5 Å thick, with its lowest 50% of atoms held and Si and Ti outermost. In rev-vdW-DF2 its surface energy is 10% above that of the lowest face that was tried, (111), at chemical potentials midway between those of the film's equilibria with its two neighbouring solids. In rev-vdW-DF2's tests of this slab with Cl, CO and an adatom, a finer k-mesh than the energies' moved an energy of adsorption by up to 0.01 eV (0.8%), a wider cell (where the site was the same) by 0.008 eV (0.5%), and more held layers by 0.01 eV (0.7%), where the percentages are of those energies' mean size. By rev-vdW-DF2's static energies this ending would take up more Si even at the film's Si-poor limit, so a lone fragment here binds to a face that would probably be partly covered. The film is taken to be this form of the crystal, though it may grow in another, or be amorphous.", "method": "Plane-wave PAW DFT in our DFT code. rev-vdW-DF2 made the structures and vibrations, from starts that learned potentials proposed, and r²SCAN+rVV10, optB88-vdW and RPBE are single points on those structures. optB88-vdW is close kin to rev-vdW-DF2, so their agreement shows little, and RPBE has no dispersion, so it binds large fragments too weakly. A star marks what is adsorbed. Each fragment is alone in its cell on a clean face, where a film that grows is crowded and rough. Energies are electronic, with no zero-point energy unless they say so. The slab is Ti24Si48, with its lowest 36 atoms held, in a cell of 1.11 nm² by 25 Å, with a dipole correction. Its k-mesh is 2×2 shifted for structures and 3×3 shifted for energies, which are extrapolated from a Gaussian smearing of 0.2 eV. Each energy had a search for lower electronic states. rev-vdW-DF2's also tested for a magnet, and the other methods have spin only where it found one. Wavenumbers are with the slab held still, so by the reduced mass the stretch of a bond to one of its atoms is too low, by up to about half where that atom is much the lighter. Reactants and products are each at their lowest found, and apart, from runs that aren't among those timed here. Atoms count as bonded within 1.22 times the sum of their covalent radii plus 0.1 Å, and hollows of different stacking aren't told apart.", "search": "The learned potential PET-MAD began 18 scans and 40 guesses with the bonds half made, and refined the lowest, which it also tried at 24 other places. Another learned potential climbed from 32 copies of the lowest tops. DFT tried 4 of the lowest paths, and a lower one may exist. Moves between sites and conformers are taken to be faster than the step. One calculator jumped between all these structures, which is the likely cause of any warning on its trajectory's energy.", "known_errors": ["Against 15 barriers of small molecules on Ru, Rh, Ir and NiAl, derived from measurements (three are those of functionals that match molecular beams, one of them RPBE), the mean absolute error was 0.41 eV (46% of the mean size) in rev-vdW-DF2, 0.50 (55%) in r²SCAN+rVV10, 0.35 (39%) in optB88-vdW and 0.16 (18%) in RPBE. On average rev-vdW-DF2 put the 7 from the gas 0.56 eV (77%) too low, the 5 splittings on the surface 0.29 eV (31%) too low and the 3 recombinations 0.28 eV (22%) too high. In rev-vdW-DF2, 29 differences between them of over 0.2 eV (0.87 on average) were 58% off, and 86% had the right sign. So rev-vdW-DF2 missed our pass mark (0.2 eV and 25%, with differences under 50% off and 85% right in sign). RPBE met it. Trends between faces are barely tested. No measured case had a halogen, a precursor or a large ligand, or was on Mo or a silicide.", "A random 162 steps were searched again on PET-MAD alone, about three times as hard and from another seed. In rev-vdW-DF2 its top was over 0.1 eV lower (about 14% of a typical barrier) in 24, and that much higher in 11. Only 10 of the lower ones were converged saddles that lead to the products, and those were at most 0.5 eV lower.", "As a test of the program alone, VASP made r²SCAN+rVV10 single points on the same structures for 1099 steps of smaller fragments without spin. Its barriers differed from our DFT code's by a mean 0.004 eV (0.6% of their mean size), and by at most 0.03."], "outcome": "The top is a saddle that was converged on DFT's forces, with a negative curvature along its mode. DFT relaxations from its two sides gave the structures before and after it. Those could stop at 0.05 eV/Å, so either may be a shelf and no true minimum.", "top_above_the_reactants_eV": {"rev-vdW-DF2": 0.08, "r²SCAN+rVV10": 0.11, "optB88-vdW": 0.04, "RPBE": 0.07, "range": "0.07 eV, of values near zero (0.07 eV without RPBE)"}, "rates": {"about": "By transition-state theory, at kT/h over the highest in free energy of the top and the two sides, with no tunnelling, diffusion or count of equivalent paths. Where two fragments meet, a constant is per site, and is to be multiplied by both coverages. The adsorbate's atoms vibrate harmonically on a rigid slab, with imaginary modes and those under 50 cm⁻¹ raised to that, which understates the entropy of what is loosely bound.", "°C": [200, 300, 400], "forward": {"rev-vdW-DF2_zero_point_change_to_the_top_eV": -0.01, "rev-vdW-DF2_prefactor_over_the_top_at_300_°C_per_s": "4.9e+12", "log10_rate_constant_per_s": {"rev-vdW-DF2": [11.9, 12.1, 12.2], "r²SCAN+rVV10": [11.5, 11.8, 11.9], "optB88-vdW": [12.3, 12.4, 12.4], "RPBE": [12.1, 12.2, 12.3], "range": [0.8, 0.6, 0.5], "range_without_RPBE": [0.8, 0.6, 0.5]}}}, "in_rev-vdW-DF2": {"apart": {"SiBr3*": "Br to 1 Ti (×2); Si to 1 Si and 2 Ti", "Br*": "Br to 1 Ti"}, "along_the_path": {"before": {"eV_against_the_top_on_the_structures_mesh": -0.09, "parting_Br1–Si2_Å": 2.62, "bonded": "Br to 1 Ti (×2); Si to 1 Si and 2 Ti"}, "top": {"eV_against_the_top_on_the_structures_mesh": 0.0, "parting_Br1–Si2_Å": 3.6, "bonded": "Br to 1 Ti (×2); Si to 1 Si and 1 Ti"}, "after": {"eV_against_the_top_on_the_structures_mesh": -0.66, "parting_Br1–Si2_Å": 4.36, "bonded": "Br to 1 Ti (×2); Si to 2 Si and 1 Ti"}}, "at_the_top": {"bonds_to_the_slab_Å": {"Br1–Ti(s)": [2.41], "Si2–Ti(s)": [2.48], "Si2–Si(s)": [2.49], "Br4–Ti(s)": [2.59]}, "own_bonds_Å": {"Si2–Br3": 2.24, "Si2–Br4": 2.67}, "bader_charge_e": -0.97, "bader_charges_e": {"Br1": -0.55, "Si2": 0.71, "Br3": -0.61, "Br4": -0.53}, "work_function_eV": {"clean": 4.38, "with_it": 5.04}, "d_band_centre_of_the_bonded_atoms_when_clean_eV": 1.04, "largest_move_of_a_slab_atom_Å": 0.17, "wavenumbers_cm-1": "43i 27 39 41 47 68 85 117 166 169 184 441", "structure_Å": "Br1 0.00 0.00 2.49; Si2 -0.05 -3.52 1.72; Br3 0.45 -4.48 3.68; Br4 -2.59 -3.00 2.37; Ti(s) -0.02 -0.28 0.10; Ti(s) 0.87 -3.26 -0.57; Si(s) -1.23 -4.71 -0.12; Ti(s) -3.65 -3.50 0.06"}}, "notes": ["SiBr2* has no energy, as it relaxed to SiBr* + Br*.", "Past the top further bonds part, to give SiBr* + 2 Br*, so the path doesn't end at the equation's products, and any backward rate follows only from detailed balance."], "run_times": ["a search for a fragment's poses with the learned potential PET-MAD (76 atoms): 557 s on 16 vCPUs (AMD EPYC).", "a search for a step's saddles with the learned potential PET-MAD (76 atoms): 675 s on 16 vCPUs (AMD EPYC).", "rev-vdW-DF2 search for a saddle and its ends in our DFT code, with the learned potential PET-MAD choosing the steps, 2 runs (76 atoms): 391 to 699 s each on 16 vCPUs (AMD EPYC, Intel Xeon).", "rev-vdW-DF2 relaxation of a slab in our DFT code (72 atoms): 31 s on 16 vCPUs (AMD EPYC).", "rev-vdW-DF2 single point on a slab in our DFT code, with a search for lower electronic states, 3 runs (72 to 76 atoms): 14 to 344 s each on 16 vCPUs (AMD EPYC, Intel Xeon).", "r²SCAN+rVV10 single point on a slab in our DFT code, with a search for lower electronic states, 2 runs (72 to 76 atoms): 104 to 130 s each on 16 vCPUs (AMD EPYC).", "optB88-vdW single point on a slab in our DFT code, with a search for lower electronic states, 2 runs (72 to 76 atoms): 31 to 36 s each on 16 vCPUs (AMD EPYC).", "RPBE single point on a slab in our DFT code, with a search for lower electronic states, 2 runs (72 to 76 atoms): 40 to 44 s each on 16 vCPUs (AMD EPYC, Intel Xeon).", "searches for saddles and their ends with a learned potential, and not DFT (76 atoms): 26 s on one shared H100.", "rev-vdW-DF2 force constants of an adsorbate by finite differences in our DFT code (76 atoms): 257 s on 16 vCPUs (AMD EPYC)."]}